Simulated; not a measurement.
{"formula": "SrAg2SnSe2S2", "space_group": "C2", "property": "orbital make-up of the electronic states", "method": {"name": "r²SCAN+rVV10, with Löwdin's projections of the states", "program": "our DFT code", "known_error": "In our tests on 61 crystals, our DFT code and VASP agreed within 0.05 eV on a centre and 1 point on a share nine times in ten, but another choice of orbitals often changes a share by 10 to 60% of itself, and typically moves a centre by 0.1 eV, or by 0.3 for an early metal's d and 0.7 for a metal's p."}, "notes": ["Our DFT code projects the states on free atoms' orbitals, made orthogonal by Löwdin's method, and our own script averages over energy, so counts and shares are approximate.", "A shell's centre is the mean energy of the middle 80% of its filled states, over all its element's atoms, and its marks are the means around their 10% and 90% points. Its count includes its share of the bonds, so a formally empty shell has one too.", "The shares of the highest filled and the lowest empty state are means over any states that are degenerate with them. Those within 0.3 eV can differ, since a flatter band nearby can outweigh that state.", "The empty d shell of Sr is projected on for the shares, and not for the counts.", "The d shell of Sr is wide enough to take in part of the neighbours' states, so its weight in the filled states can be too high.", "These states are calculated without spin–orbit coupling, which would split Se 4p and Sn 5p.", "The remaining notes are on the crystal's structure and ground state.", "r²SCAN+rVV10 puts Cu's and Ag's filled d levels too high, so such a compound's gap is typically 0.6 to 1.1 eV too narrow, and can close."], "caution": "Some of these results are doubtful; see the notes after them.", "values": {"filled_shells": {"Ag 4d": {"electrons_per_atom": 9.8, "centre_eV": -4.44, "lower_mark_eV": -5.6, "upper_mark_eV": -2.8}, "Sn 5s": {"electrons_per_atom": 1.2, "centre_eV": -9.67, "lower_mark_eV": -14.7, "upper_mark_eV": -6.7}, "Sn 5p": {"electrons_per_atom": 2.0, "centre_eV": null, "lower_mark_eV": null, "upper_mark_eV": -3.2}, "Se 4p": {"electrons_per_atom": 4.8, "centre_eV": -3.68, "lower_mark_eV": -6.2, "upper_mark_eV": -1.8}, "S 3p": {"electrons_per_atom": 4.9, "centre_eV": -3.83, "lower_mark_eV": -6.2, "upper_mark_eV": -1.9}}, "shares_within_0.3_eV_of_the_valence_band_top_percent": {"S 3p": 36, "Se 4p": 31, "Ag 4d": 27, "Sn 5p": 1, "the rest": 4}, "shares_within_0.3_eV_of_the_conduction_band_bottom_percent": {"Se 4p": 16, "S 3p": 14, "Sn 5s": 14, "Ag 4d": 5, "Sr 4d": 2, "the rest": 49}, "shares_of_the_highest_filled_state_percent": {"S 3p": 38, "Se 4p": 32, "Ag 4d": 27, "the rest": 2}, "shares_of_the_lowest_empty_state_percent": {"Se 4p": 13, "Sn 5s": 12, "S 3p": 11, "Ag 4d": 6, "Sr 4d": 2, "the rest": 55}}, "structure": {"cell": {"a": 9.936, "b": 7.89, "c": 7.034, "beta": 133.7}, "sites": [["Ag", "2a", 0, 0, 0], ["Ag", "2a", 0, 0.3732, 0], ["Sr", "2b", 0, 0.707, 0.5], ["Sn", "2b", 0, 0.2144, 0.5], ["Se", "4c", 0.2065, 0.0315, 0.908], ["S", "4c", 0.1932, 0.3876, 0.4884]], "relaxed_in": "r²SCAN+rVV10", "starting_structure": "a calculated one from the Open Quantum Materials Database"}, "ground_state": {"method": "r²SCAN+rVV10", "program": "our DFT code", "energy_above_hull_meV_per_atom": 27, "magnetic_order": "none"}, "notes_on_the_results": {"notes": ["Part of Sn 5p lies far down, among the s bands, which pull its lower mark down to −13.9 eV, and can pull its centre too, which comes out at −7.01 eV, so neither is given as a value.", "Energies are from the valence-band top, and states are counted down to −12 eV, or −17 for Sn 5s, Sn 5p, Se 4p and S 3p. A shell may have gaps between its marks, so its centre is a mean and needn't be a level. Weight in a distant band can pull a mark far out, and the centre too.", "The rest of the states lies in shells that aren't named, such as most elements' outer s, or in no orbital, as between the atoms. At the conduction-band bottom it is so large that the named shells are a poor description. Most metals' empty p shells aren't projected on, so their neighbours' counts and shares take in part of that weight."]}, "run_times": {"this_property": ["Our DFT code, r²SCAN+rVV10 single point with density of states, 2 runs (8 atoms, 6×6×6 k-mesh, 11×11×11 k-mesh for the density of states): 46 to 54 s each on 16 vCPUs (AMD EPYC).", "Of these, the runs added for the analysis of the shells (methods run: r²SCAN+rVV10) used 14 vCPU-minutes.", "Of these, the runs added for the analysis of the band edges (methods run: r²SCAN+rVV10) used 12 vCPU-minutes.", "A calculation may also rest on runs that weren't added for it."]}}